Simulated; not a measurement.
{"formula": "YAsO3", "space_group": "R3m", "property": "phonon spectrum", "method": {"name": "harmonic phonons by finite displacements in r²SCAN", "program": "The DFT code for the forces and phonopy 4.13 for the interpolation, with our own scripts for the force constants and sums", "known_error": "In our tests of r²SCAN on insulators without moments, the highest optical frequency at Γ, without any longitudinal shift, was typically 1.3% from the measured one (91 crystals) and the entropy at 298 K 1.2% (62), with nine in ten within about 6 and 4%, but one soft polar mode was 30% too low."}, "notes": ["The force constants are from frozen waves at 13 distinct wavevectors, on a superlattice that is at least 17 Å across.", "The LO–TO splitting is from Born charges and ε∞ found by perturbation theory with r²SCAN.", "The optical frequencies at Γ are without the shift of the longitudinal modes.", "The sums over the modes are given whether or not the crystal survives to each temperature, and leave out anharmonicity and thermal expansion.", "An instability between the calculated wavevectors could be missed, as could a weak one to a uniform strain.", "The Debye temperature is that of a Debye spectrum with the same mean frequency, and can lie far from the usual one, which rests on the sound waves.", "The dispersion's lines are in the reciprocal axes of the conventional cell, and run from Γ up to the wave that doubles the primitive cell. A point with * is interpolated, which is least sure for the lowest branches, and can make a real mode imaginary. At ζ = 0 the longitudinal modes have their shift for that direction.", "Wavevectors q are in the reciprocal axes of the conventional cell.", "The remaining notes are on the crystal's structure and ground state.", "The gap in r²SCAN is typically 20 to 30% too narrow, by our tests."], "structure": {"cell": {"a": 6.092, "c": 8.114}, "sites": [["Y", "3a", 0, 0, 0], ["As", "3a", 0, 0, 0.3554], ["O", "9b", 0.1922, 0.8078, 0.8983]], "relaxed_in": "r²SCAN", "starting_structure": "a calculated one from the Alexandria database"}, "values": {"has_imaginary_modes": false, "highest_frequency_cm-1": 776, "optical_frequencies_at_gamma_cm-1": [145, 176, 176, 239, 285, 285, 421, 421, 496, 587, 587, 746], "highest_longitudinal_frequency_at_gamma_cm-1": 750, "frequencies_at_zone_boundary_cm-1": {"q = (1/2, 0, 1/2)": [46, 61, 124, 144, 186, 193, 244, 288, 290, 413, 446, 512, 582, 691, 752], "q = (0, 1/2, 1)": [58, 95, 123, 141, 182, 184, 257, 283, 312, 414, 428, 537, 594, 666, 757], "q = (0, 0, 3/2)": [67, 67, 89, 150, 184, 184, 269, 315, 315, 410, 410, 579, 588, 588, 776]}, "dispersion_cm-1": {"(ζ, 0, 0)": {"ζ = 0": [0, 0, 0, 145, 176, 179, 239, 285, 338, 421, 422, 496, 587, 738, 746], "ζ = 3/8*": [50, 56, 117, 148, 182, 183, 240, 284, 318, 418, 424, 514, 584, 704, 760], "ζ = 3/4": [65, 90, 112, 121, 185, 192, 259, 301, 302, 410, 422, 553, 585, 637, 769], "ζ = 9/8*": [64, 71, 111, 126, 183, 186, 265, 300, 308, 410, 418, 566, 590, 610, 771], "ζ = 3/2": [58, 95, 123, 141, 182, 184, 257, 283, 312, 414, 428, 537, 594, 666, 757]}, "(ζ, ζ, 0)": {"ζ = 0": [0, 0, 0, 145, 176, 179, 239, 285, 338, 421, 422, 496, 587, 738, 746], "ζ = 1/6*": [40, 52, 95, 148, 180, 182, 239, 284, 322, 421, 423, 507, 586, 716, 756], "ζ = 1/4": [53, 75, 119, 141, 181, 191, 241, 288, 311, 419, 424, 517, 586, 702, 757], "ζ = 1/3*": [68, 91, 115, 138, 181, 197, 247, 294, 302, 417, 426, 527, 588, 686, 757], "ζ = 1/2": [58, 95, 123, 141, 182, 184, 257, 283, 312, 414, 428, 537, 594, 666, 757]}, "(0, 0, ζ)": {"ζ = 0": [0, 0, 0, 145, 176, 176, 272, 285, 285, 421, 421, 587, 587, 602, 750], "ζ = 3/8*": [28, 28, 62, 139, 180, 180, 269, 289, 289, 419, 419, 588, 588, 596, 755], "ζ = 3/4": [56, 56, 109, 121, 182, 182, 266, 297, 297, 415, 415, 588, 588, 590, 767], "ζ = 9/8*": [65, 65, 100, 140, 184, 184, 268, 309, 309, 412, 412, 583, 588, 588, 775], "ζ = 3/2": [67, 67, 89, 150, 184, 184, 269, 315, 315, 410, 410, 579, 588, 588, 776]}}, "density_of_states": {"bin_width_cm-1": 40, "percent_of_modes": [1, 10, 9, 8, 13, 0, 6, 13, 0, 0, 13, 0, 1, 5, 7, 1, 3, 3, 4, 3]}, "mean_frequency_cm-1": 333, "mean_frequency_by_element_cm-1": {"Y": 190, "As": 229, "O": 415}, "debye_temperature_of_the_mean_frequency_K": 639, "widest_gap_cm-1": 70, "branch_groups": [{"branches": 4, "range_cm-1": [0, 150], "kinetic_energy_percent": {"As": 39, "O": 39, "Y": 22}}, {"branches": 2, "range_cm-1": [176, 198], "kinetic_energy_percent": {"Y": 62, "O": 21, "As": 17}}, {"branches": 1, "range_cm-1": [239, 272], "kinetic_energy_percent": {"Y": 56, "As": 29, "O": 15}}, {"branches": 2, "range_cm-1": [282, 338], "kinetic_energy_percent": {"O": 90}}, {"branches": 2, "range_cm-1": [408, 446], "kinetic_energy_percent": {"O": 80, "As": 13}}, {"branches": 3, "range_cm-1": [496, 738], "kinetic_energy_percent": {"O": 85, "As": 14}}, {"branches": 1, "range_cm-1": [746, 776], "kinetic_energy_percent": {"O": 94}}], "zero_point_energy_meV_per_atom": 61.9, "vibrational_free_energy_meV_per_atom": {"50 K": 62, "100 K": 59, "200 K": 47, "298 K": 28, "600 K": -69, "1000 K": -254}, "vibrational_entropy_J_per_K_mol_atoms": {"50 K": 2.3, "100 K": 7.0, "200 K": 15.7, "298 K": 22.8, "600 K": 37.9, "1000 K": 50.1}, "isochoric_heat_capacity_J_per_K_mol_atoms": {"50 K": 4.3, "100 K": 9.4, "200 K": 16.0, "298 K": 19.5, "600 K": 23.2, "1000 K": 24.3}, "isochoric_specific_heat_at_298_K_J_per_g_K": 0.461, "mean_on_site_force_constant_N_per_m": {"Y": 246, "As": 396, "O": 205}, "rms_displacement_along_one_axis_at_298_K_Å": {"Y": 0.091, "As": 0.106, "O": 0.119}, "rms_displacement_along_one_axis_at_0_K_Å": {"Y": 0.038, "As": 0.043, "O": 0.063}, "rms_displacement_by_axis_at_298_K_Å": {"Y": {"c": 0.094, "perpendicular to c": 0.09}, "As": {"c": 0.095, "perpendicular to c": 0.111}, "O": {"c": 0.117, "perpendicular to c": 0.119}}}, "ground_state": {"method": "r²SCAN", "program": "dft", "energy_above_hull_meV_per_atom": 77, "magnetic_order": "none"}, "notes_on_the_results": {"notes": ["The zone's boundary is listed only where a wave doubles the cell. The softest mode there has 41% of its kinetic energy on Y, 36% on As and 23% on O, and moves the atoms mostly perpendicular to c. O moves furthest."]}, "run_times": {"this_property": ["r²SCAN single point, 111 runs: from 6 s (5 atoms, 128 k-points) to 22 s (20 atoms, 32 k-points) on 4 vCPUs (AMD EPYC), summing to 31 min.", "r²SCAN DFPT permittivity and Born charges with their ground state (5 atoms, 108 k-points, further k-points of its own for the field's response): 8 s on 4 vCPUs (AMD EPYC).", "phonopy, phonon spectrum and thermal properties from given force constants (5 atoms): 2 s on 4 vCPUs (AMD EPYC).", "phonopy, phonon density of states from given force constants (5 atoms): 1 s on 4 vCPUs (AMD EPYC).", "phonopy, phonon dispersion from given force constants (5 atoms): 2 s on 4 vCPUs (AMD EPYC).", "Together these used 2.1 vCPU-hours."]}}